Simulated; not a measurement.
{"formula": "Cs2AgF4", "space_group": "Cmce", "property": "relaxed structure and ground state", "method": {"name": "vdW-DF3-opt2", "program": "VASP 6.6.1", "in_general": "The crystal is relaxed with density functional theory in VASP, a plane-wave PAW code, using vdW-DF3-opt2, a nonlocal van der Waals functional, with spin. DFT starts from a learned potential's guess (PET-MAD or PET-OMat) where that lies near the starting structure, and from the starting structure too where the guess goes far. A few collinear magnetic orders are tried wherever a moment survives, and the relaxation keeps the starting symmetry unless such an order lowers it. All this is at 0 K, for perfectly ordered crystals, without zero-point energy, spin–orbit coupling or a Hubbard U. VASP gives the energies, forces and stresses, and our own optimiser moves the atoms and the cell, with the stress corrected for the finite cutoff.", "caveats": ["An early structure has it in I4/mmm. This is the accepted orthorhombic one, with long and short Ag–F bonds in each layer."]}, "structure": {"cell": {"a": 14.365, "b": 6.375, "c": 6.374}, "sites": [["Cs", "8d", 0.356, 0, 0], ["Ag", "4a", 0, 0, 0], ["F", "8d", 0.1513, 0, 0], ["F", "8f", 0, 0.236, 0.2361]], "relaxed_in": "vdW-DF3-opt2", "starting_structure": "a calculated one from the Materials Project", "before_relaxation": {"space_group": "Cmce", "cell": {"a": 14.291, "b": 6.435, "c": 6.434}, "sites": [["Cs", "8d", 0.3566, 0, 0], ["Ag", "4a", 0, 0, 0], ["F", "8d", 0.1494, 0, 0], ["F", "8f", 0, 0.2325, 0.2307]]}}, "values": {"volume_Å3_per_atom": 20.85, "density_g_per_cm3": 5.12, "formation_energy_eV_per_atom": -2.238, "band_gap_eV": 0.34, "least_direct_gap_eV": 0.37, "magnetic_order": "antiferromagnetic", "net_spin_moment_μB_per_formula_unit": 0.0, "largest_atomic_spin_moment_μB": 0.42}, "notes_on_the_results": {"notes": ["Relaxed Cs₂AgF₄: space group Cmce, 14 atoms in the primitive cell, 20.85 Å³ per atom, 5.12 g/cm³", "Neighbours: Cs has 9 F (1 at 2.94, 4 at 3.06 and 4 at 3.19 Å). Ag has 6 F (2 at 2.13, 2 at 2.17 and 2 at 2.38 Å) [AgF₆ octahedron, uneven bonds]. F1 has 1 Ag at 2.17 Å and 5 Cs (1 at 2.94 and 4 at 3.19 Å). F2 has 2 Ag at 2.13 and 2.38 Å (180° apart) and 4 Cs at 3.06 Å. The shortest Cs–Ag distance is 3.80 Å.", "DFT ends in this structure both from the starting structure and from a learned potential's guess.", "Formation energy: −2.238 eV per atom, from bcc Cs (space group Im-3m), fcc Ag (space group Fm-3m) and F₂ molecules.", "Magnetism: antiferromagnetic, with no net moment. Spins are opposed in half of the Ag–Ag pairs at 4.51 Å and in half at 6.37 Å. The pairs that F bridges at over 140° are Ag–F–Ag at 4.51 Å (180°), half opposed. The moments within atomic spheres, whose radii are about 0.4 of each atom's shortest bond and so grow with it, are Ag ±0.42, F1 ±0.09, F2 ±0.09 μB.", "This is the lowest state found from eight collinear starts. On the structure relaxed from parallel spins, rougher runs with fewer k-points give the states these energies in meV per Ag, by the share of Ag–Ag pairs that are opposed: this order (half at 4.53 Å, half at 6.41 Å and half at 7.83 Å), −9.6; none at 4.53 Å, none at 6.41 Å and all at 7.83 Å, −2.7; parallel (0.5 μB on Ag), 0; half at 4.53 Å, all at 6.41 Å and half at 7.83 Å, +10.5; all at 4.53 Å, none at 6.41 Å and none at 7.83 Å, +21. With each relaxed and with the full k-points, this state lies 8.4 meV per Ag below parallel spins. The list leaves out further states, from +24 up. In the list, the states at −2.7 and 0 are metals.", "Band gap (vdW-DF3-opt2): 0.34 eV, indirect. The least direct gap is 0.37 eV. That is in the zone of the magnetic cell, which is twice as large as the crystal's primitive cell and folds its bands."]}, "run_times": {"this_calculation": ["VASP, vdW-DF3-opt2 single point, 7 runs (14 atoms): from 68 s (48 k-points, light settings) to 6.8 min (192 k-points, spin-polarised) on 16 vCPUs, summing to 16 min.", "VASP, vdW-DF3-opt2 single point, 6 runs (28 atoms, 24 k-points, spin-polarised, light settings): 3.1 to 5.2 min each on 32 vCPUs, summing to 25 min.", "The learned potential PET-OMat, finite-difference Hessian to precondition DFT's relaxation, 6 runs: from 10 s (14 atoms) to 12 s (28 atoms) on 4 vCPUs (AMD EPYC), summing to 65 s.", "VASP, vdW-DF3-opt2 relaxation, 4 runs (14 atoms, spin-polarised): from 2.8 min (16 k-points, 3 steps) to 19 min (160 k-points, 3 steps) on 16 vCPUs (AMD EPYC), summing to 50 min.", "VASP, vdW-DF3-opt2 relaxation, 2 runs (28 atoms, 80 k-points, spin-polarised, 3 steps): 29 to 30 min each on 32 vCPUs (Intel Xeon).", "VASP, vdW-DF3-opt2 single point with band energies (28 atoms, 80 k-points, bands at 105 k-points, spin-polarised): 31 min on 32 vCPUs (Intel Xeon).", "Together these used 80 vCPU-hours."]}}